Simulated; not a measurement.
{"formula": "V6O5F19", "space_group": "P1", "property": "Bader charges", "method": {"name": "r²SCAN+U+rVV10 (U = 1 eV on V), with Bader's analysis of the density", "program": "our DFT code", "known_error": "In our tests on over 100 crystals, our DFT code's and VASP's mean charges of an element differed by 0.01 e in the median, and by about 0.3 e at most, in perchlorates, where our DFT code's match a calculation with all the electrons."}, "notes": ["Sites are numbered by element in the order of the structure's list, and are given only where an element's atoms differ by 0.05 e or more.", "A Bader charge is not an oxidation state: in a salt it's usually smaller, and in an alloy it also counts how the atoms share the space.", "Our own script averages the atoms' charges, and gives any maximum of the density on a bond between two like atoms of a non-metal or metalloid to those atoms.", "The remaining notes are on the crystal's structure and ground state.", "In our tests on five chlorides and bromides, the gap in r²SCAN with a U was up to 1.5 eV too narrow. We have tested no fluoride, whose gap may be several eV too narrow.", "r²SCAN+U+rVV10 can choose the wrong magnetic order, or give one to a crystal that really has none.", "A U can give moments to a compound with one d electron that really has none, as it does the metal SrVO₃, and VO₂, whose ions really pair."], "caution": "The crystal's structure or ground state is in some doubt; see the notes after the results.", "structure": {"cell": {"a": 5.476, "b": 5.475, "c": 12.203, "alpha": 77.06, "beta": 89.72, "gamma": 88.84}, "sites": [["V", "1a", 0, 0, 0], ["V", "1a", 0.0226, 0.6409, 0.6669], ["V", "1a", 0.4746, 0.9089, 0.3331], ["V", "1a", 0.5258, 0.5257, 1.0001], ["V", "1a", 0.5736, 0.1447, 0.6666], ["V", "1a", 0.9718, 0.3576, 0.3334], ["O", "1a", 0.2637, 0.116, 0.3329], ["O", "1a", 0.7813, 0.9347, 0.6657], ["O", "1a", 0.7646, 0.1562, 0.334], ["O", "1a", 0.8211, 0.4341, 0.667], ["O", "1a", 0.7952, 0.7983, -0.0009], ["F", "1a", 0.0487, 0.656, 0.8072], ["F", "1a", 0.0524, -0.0194, 0.1419], ["F", "1a", 0.0577, 0.3152, 0.4735], ["F", "1a", 0.2978, 0.2947, 1.0012], ["F", "1a", 0.3039, -0.023, 0.6664], ["F", "1a", 0.3079, 0.6389, 0.3326], ["F", "1a", 0.3012, 0.4715, 0.6677], ["F", "1a", 0.2781, 0.7881, 0.9998], ["F", "1a", 0.555, 0.1564, 0.8077], ["F", "1a", 0.5544, 0.4891, 0.1441], ["F", "1a", 0.5567, 0.8199, 0.4741], ["F", "1a", 0.5536, 0.3012, 0.5262], ["F", "1a", 0.5521, 0.6288, 0.8559], ["F", "1a", 0.5598, 0.9613, 0.1924], ["F", "1a", 0.7897, 0.282, 0.0005], ["F", "1a", 0.8032, 0.6366, 0.3338], ["F", "1a", 1.0515, 0.7929, 0.5263], ["F", "1a", 1.0546, 0.1265, 0.8586], ["F", "1a", 1.0544, 0.4546, 0.1927]], "relaxed_in": "r²SCAN+U+rVV10 (U = 1 eV on V)", "starting_structure": "a calculated one from the Materials Project"}, "values": {"mean_charges_e": {"V": 2.49, "O": -0.78, "F": -0.58}, "charges_of_unlike_sites_e": {"V1": 2.51, "V2": 2.5, "V3": 2.5, "V4": 2.43, "V5": 2.5, "V6": 2.49, "F1": -0.55, "F2": -0.55, "F3": -0.55, "F4": -0.64, "F5": -0.6, "F6": -0.6, "F7": -0.62, "F8": -0.67, "F9": -0.55, "F10": -0.55, "F11": -0.55, "F12": -0.55, "F13": -0.55, "F14": -0.55, "F15": -0.67, "F16": -0.62, "F17": -0.55, "F18": -0.55, "F19": -0.55}, "mean_basin_volumes_Å3": {"V": 6.4, "O": 13.4, "F": 13.2}}, "ground_state": {"method": "r²SCAN+U+rVV10", "program": "our DFT code", "energy_above_hull_meV_per_atom": 15, "magnetic_order": "antiferromagnetic"}, "notes_on_the_results": {"notes": ["The remaining notes are on the crystal's structure and ground state.", "The crystal's relaxation moved far from the starting structure."]}, "run_times": {"this_property": ["Our DFT code, r²SCAN+U+rVV10 single point with Bader charges (60 atoms, 64 k-points, spin-polarised): 15 min on 16 vCPUs (Intel Xeon)."]}}